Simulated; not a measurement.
{"formula": "Cs2PtC2", "space_group": "P-3m1", "property": "dielectric response", "method": {"name": "r²SCAN perturbation theory, at 0 K", "program": "dft", "known_error": "In our tests against measurements, in r²SCAN, electronic permittivities over 5, in transition metals' compounds, were typically 16% too high (12 crystals), and static ones under 20 in those compounds were 13% off (10, mostly measured at room temperature)."}, "notes": ["In our tests on crystals that have gaps under 1.5 eV and no Pb or Bi, the electronic permittivity was up to 40% off.", "The indices and the reflectance, at normal incidence, hold well below the gap and above the vibrations, and the polarisability is by Clausius and Mossotti's relation. A single permittivity is a mean over directions, and the single index and the reflectance follow from the mean electronic permittivity. The principal indices are listed lowest first, and the birefringence is their spread.", "Tensors have x along a and y in the plane of a and b, and a Born tensor is that of the atom at its site's listed position, with a row for each direction of the field.", "The listed frequencies are harmonic, at Γ and transverse, with each degenerate set given once. Stability away from Γ wasn't calculated.", "The values leave out spin–orbit coupling.", "The remaining notes are on the crystal's structure and ground state.", "In an intermetallic compound, boride, carbide or silicide of a transition metal, the gap in r²SCAN can be too wide as well as too narrow.", "With spin–orbit coupling a gap in r²SCAN is usually too narrow, so it needn't be nearer the real one than the gap without."], "caution": "Some of these results are doubtful; see the notes after them.", "values": {"static_permittivity": 13.5, "electronic_permittivity": 6.27, "ionic_permittivity": 7.23, "refractive_index": 2.5, "principal_refractive_indices": [1.911, 1.911, 3.393], "birefringence": 1.482, "reflectance_below_the_gap": 0.184, "electronic_polarisability_Å3_per_formula_unit": 22.3, "static_permittivity_tensor": [[6.84, 0, 0], [0, 6.84, 0], [0, 0, 26.8]], "electronic_permittivity_tensor": [[3.65, 0, 0], [0, 3.65, 0], [0, 0, 11.5]], "born_charges_e": [{"site": "Cs", "mean": 1.26, "tensor": [[1.38, 0, 0], [0, 1.38, 0], [0, 0, 1.0]]}, {"site": "Pt", "mean": -2.14, "tensor": [[-1.44, 0, 0], [0, -1.44, 0], [0, 0, -3.54]]}, {"site": "C", "mean": -0.18, "tensor": [[-0.66, 0, 0], [0, -0.66, 0], [0, 0, 0.77]]}], "infrared_active_frequencies_cm-1": [27, 77, 337, 547], "permittivity_that_each_adds": [5.05, 2.01, 0.12, 0.05], "other_optical_frequencies_cm-1": [50, 71, 409, 1841], "highest_polar_longitudinal_frequency_cm-1": 551}, "structure": {"cell": {"a": 5.69, "c": 5.216}, "sites": [["Cs", "2d", "1/3", "2/3", 0.2757], ["Pt", "1a", 0, 0, 0], ["C", "2c", 0, 0, 0.3786]], "relaxed_in": "r²SCAN", "starting_structure": "a measured one from the Crystallography Open Database"}, "measured": ["The measured highest Raman-active phonon that isn't an LO mode is 1835 cm⁻¹, by Raman spectroscopy (quoted by Krüger, thesis, 2023).", "A measured frequency includes anharmonicity, which a harmonic one leaves out, and a mode that the measurement doesn't see can lie higher."], "ground_state": {"method": "r²SCAN", "program": "dft", "energy_above_hull_meV_per_atom": 0, "magnetic_order": "none"}, "notes_on_the_results": {"notes": ["The least direct gap is only 1.44 eV in r²SCAN, whose gaps are usually too narrow, so the electronic permittivity and the figures that grow with it may be too large. In our tests r²SCAN's ε∞ was 7% above measurement in GaAs, but 29% in Cu₂O, whose band edge has d states.", "Of the 7.23 that the ions add to the mean permittivity, 5.05 comes from the vibration at 27 cm⁻¹ (kinetic energy 49% Pt and 45% Cs) and 2.01 from that at 77 cm⁻¹ (53% Pt and 45% Cs). The polar vibrations' mean frequency, weighted by what each adds and taken over inverse squares, is 31 cm⁻¹.", "The lowest optical vibration's kinetic energy is 49% Pt and 45% Cs, and the highest one's 100% C.", "The structure's symmetry forbids piezoelectricity."]}, "run_times": {"this_property": ["r²SCAN DFPT Γ-point phonons, permittivity and Born charges with their ground state (5 atoms, 180 k-points, 9×9×9 k-mesh for the density and further k-points of its own for the field's response): 30 s on 16 vCPUs (AMD EPYC).", "r²SCAN DFPT Γ-point phonons with their ground state (5 atoms, 750 k-points): 24 s on 16 vCPUs (AMD EPYC).", "Together these used 14 vCPU-minutes."]}}